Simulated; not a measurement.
{"formula": "Au12Zn6In", "space_group": "R-3", "property": "Mössbauer parameters", "of": {"nucleus": "197Au"}, "method": {"name": "r²SCAN", "program": "dft", "known_error": "Those of linear gold(I) were 11 to 38% too small, and those of square-planar gold(III) up to 1.9 mm/s off, most of all where the measured one is near zero."}, "notes": ["Spin–orbit coupling is left out, which can move the gradients at and beside Au and In. In our tests it moved some heavy elements' by next to nothing, and Bi's in Bi₂Se₃ by over half.", "Where the asymmetry is near 1, the signs and Vzz's axis say little."], "values": {"sites": {"Au1": {"isomer_shift_mm_per_s": null, "quadrupole_splitting_mm_per_s": 1.18, "Vzz_1e21_V_per_m2": 10.1, "asymmetry": 0.8, "Vzz_axis": "at 55° to its shortest bond (to Zn)"}, "Au2": {"isomer_shift_mm_per_s": null, "quadrupole_splitting_mm_per_s": -1.2, "Vzz_1e21_V_per_m2": -10.3, "asymmetry": 0.81, "Vzz_axis": "at 57° to its shortest bond (to Zn)"}}}, "structure": {"cell": {"a": 12.483, "c": 7.046}, "sites": [["Au", "18f", 0.0068, 0.1415, 0.3409], ["Au", "18f", 0.0593, 0.5045, 0.674], ["Zn", "18f", 0.0265, 0.7479, 0.3267], ["In", "3a", 0, 0, 0]], "relaxed_in": "r²SCAN", "starting_structure": "a calculated one from the Alexandria database"}, "ground_state": {"method": "r²SCAN", "program": "dft", "energy_above_hull_meV_per_atom": 29, "magnetic_order": "none"}, "notes_on_the_results": {"notes": ["The parameters are for atoms at rest. Velocities are for the γ ray of 77.3 keV. The splitting has the sign of eQVzz, for the ground level's tabulated quadrupole moment Q of +547 mb (Stone, IAEA, INDC(NDS)-0833, 2021). A site's number counts its element's sites in the structure's order.", "At Au1 the isomer shift comes out as +0.87 mm/s.", "At Au2 the isomer shift comes out as +1.10 mm/s.", "By Löwdin's projections in the DFT code, Au1's d orbitals hold 9.76 electrons, and dxy + dx²−y² − (dxz + dyz)/2 − dz² is 0.00, with z along the axis of Vzz; Au2's d orbitals hold 9.76 electrons, and dxy + dx²−y² − (dxz + dyz)/2 − dz² is +0.01, with z along the axis of Vzz. These counts move charge from anions to cations, so they compare only between sites with like neighbours, and to about 0.03 electron. A positive imbalance makes Vzz more positive, but uneven p orbitals, which aren't counted, often outweigh it.", "The isomer shift is against a source in Pt, from the density at the nucleus by a straight line that is fitted to the measured shifts of 12 sites. It misses those by nearly a fifth of their range, so the shift isn't given as a value."]}, "run_times": {"this_property": ["r²SCAN single point with electric field gradients (19 atoms, 640 k-points): 63 s on 16 vCPUs (Intel Xeon).", "r²SCAN single point with electric field gradients on a coarser k-mesh as a check (19 atoms, 7×7×7 k-mesh): 1.9 min on 4 vCPUs (Intel Xeon).", "r²SCAN single point (19 atoms, 7×7×7 k-mesh): 27 s on 16 vCPUs (AMD EPYC).", "Together these used 32 vCPU-minutes."]}}